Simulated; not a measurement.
{"property": "how strain changes a hop's barrier", "host": "fluorite-type CaF2", "formula": "CaF2", "defect": "an interstitial La", "symbol": "La_i", "method": "Plane-wave PAW DFT, in a supercell of 120 sites with one k-point away from Γ, Gaussian smearing of 0.01 eV and no symmetry, at 0 K and without vibrations, dispersion or spin–orbit coupling. The starts are the lowest form and the highest saddle of the lowest path for long-range travel that a search with elastic bands had found in r²SCAN, without strain and with an older build. r²SCAN relaxed the atoms to 0.005 eV/Å without strain, and to 0.01 at each strain of the series. The saddle, to twice those forces, came from a minimum-mode search that tested its curvature and order once but not its ends, and was mostly followed by relaxations across that mode and our own Newton steps along it. HSE06 and PBEsol each moved the atoms again, without strain. Each method has its own lattice and elastic constants, and its cutoff's middle is 570 eV in r²SCAN, 510 eV in HSE06 and 510 eV in PBEsol. Each relaxed cell was searched for lower electronic states. A strained one starts from the unstrained structure and magnetic order, so another form may come lower under strain. Dipoles come from the stress less the perfect supercell's, averaged over the defect's own symmetry. Charged formation energies have Kumagai and Oba's correction, with r²SCAN's static permittivity and its slope in the strain. Their dipoles take the band edge's own slope, in place of the program's estimated offset. A barrier is a plain difference of energies.", "known_error": "This kind missed its check against measurements. The main methods missed five measured migration volumes, all small, by 93% of their mean size on average. Only one was in a host with a gap, germanium, where r²SCAN has the right sign but over twice the size. No saddle's anisotropy was checked. A migration volume can depend on the supercell's size, mostly in oxides and Ge. In r²SCAN a larger supercell changed 13 of 77 migration volumes by over 10% and 0.5 Å³, with a median of 19% among those. Ten of them were among the 32 in oxides, and two among the five in Ge.", "definitions": "Strain and stress are positive in tension. The conventional cell's a lies along x and its b in the plane of x and y, and tensors are listed as xx, yy, zz, yz, xz and xy. The elastic dipole is minus the formation energy's slope in the strain, with the atoms' chemical potentials fixed. The relaxation volume is that energy's slope in the pressure, where 1 Å³ is 6.24 meV/GPa. It's the crystal's change of volume at a fixed number of sites. An atom's listed neighbours are only its nearest, and may leave out bonds that are over about a tenth longer. A charged defect's values depend on where its electrons go, and have the Fermi level tied to the valence band's top unless they name the conduction band. Where a strain splits either edge, dipoles and slopes take its mean. The barrier is the saddle's energy over the lowest form's, which needn't lie beside it, and leaves out the defect's formation. The migration dipole is the saddle's less the mean over the lowest form's orientations, and a positive migration volume means that pressure raises the barrier. Under biaxial strain the crystal is a film on the named plane with a free face, and under uniaxial stress a bar along the named direction with free sides, both by linear elasticity. Planes or directions that are alike in r²SCAN are listed apart where another method tells them apart. They may be alike only by chance. Otherwise that method's state has less symmetry, or a slight distortion was averaged away in r²SCAN, and then which of them is singled out is arbitrary. Slopes are for the printed orientation under each equivalent plane or direction. The series takes at each sign the one that lowers the energy most, as if the defect could turn, and does so for the form and the saddle separately, so it gives the easiest copy of this hop, which needn't be enough for long-range travel. The barrier's slopes hold only while a strain splits the lowest form's orientations by less than kT.", "notes": ["In its lowest form the added La has taken a site of Ca, and the atom between the sites is the Ca that it ousted.", "This charge needn't be the stable one at a given Fermi level.", "At a volume change of -1.5% in r²SCAN, the saddle may have changed its form, as an atom moved 0.43 Å.", "At a biaxial strain of -2% in r²SCAN, the saddle may have changed its form, as an atom moved 0.47 Å.", "At a biaxial strain of -1% in r²SCAN, the saddle may have changed its form, as an atom moved 0.44 Å."], "host_crystal": {"space_group": "Fm-3m", "a_b_c_Å": {"r²SCAN": [5.438, 5.438, 5.438], "HSE06": [5.468, 5.468, 5.468], "PBEsol": [5.42, 5.42, 5.42]}, "volume_per_atom_Å3": {"r²SCAN": 13.4, "HSE06": 13.62, "PBEsol": 13.27}, "bulk_modulus_GPa": {"r²SCAN": 89, "HSE06": 83, "PBEsol": 86}, "elastic_constants_in_r²SCAN_GPa": {"C11": 172, "C12": 48, "C44": 35}, "band_gap_eV": {"r²SCAN": 8.03, "HSE06": 9.34, "PBEsol": 7.24}, "gap_under_pressure_meV_per_GPa": {"r²SCAN": 67.1, "HSE06": 76.0, "PBEsol": 67.5}}, "lowest_form": {"charge": 3, "net_spin_μB": 0, "structure_in_r²SCAN": {"point_group_within_0.1_Å": "4mm", "in_words": "One La has 4 F at 2.30 Å, 4 F at 2.50 Å and 1 Ca at 3.10 Å, and lies 0.24 Å from a site of Ca, which in the perfect crystal has 8 neighbours at a mean 2.35 Å. One Ca lies between the sites, with 8 F at 2.21 to 2.34 Å, 5 Ca at 2.93 to 3.02 Å and 1 La at 3.10 Å. The host's other largest moves are Ca by 0.35 Å, Ca by 0.31 Å and Ca by 0.30 Å.", "nearest_atoms_Å": ["La 0.00 0.00 -1.55", "Ca 0.00 0.00 1.55", "F 1.32 1.32 2.75", "F 1.31 -1.31 2.76", "F -1.32 -1.32 2.74", "F -1.32 1.32 2.75", "F -1.40 1.40 -2.72", "F -1.40 -1.41 -2.71", "F 1.41 1.40 -2.71", "F 1.41 -1.41 -2.71", "F 1.31 -1.30 0.13", "F 1.30 1.31 0.13", "F -1.31 1.30 0.12", "F -1.30 -1.31 0.12", "Ca 0.01 0.00 4.48", "Ca 0.00 -3.02 1.43", "Ca 3.02 0.01 1.44", "Ca -3.02 -0.01 1.43", "Ca 0.01 3.02 1.44"]}, "Bader_charges_and_volumes_in_r²SCAN": "La +2.34 e and 17.4 Å³; Ca +1.60 e and 9.8 Å³; the perfect host's Ca +1.69 e and 11.3 Å³; the perfect host's F -0.85 e and 14.4 Å³", "elastic_dipole_eV": {"r²SCAN": [22.1, 22.1, 24.0, 0.0, 0.0, 0.0], "HSE06": [21.2, 21.2, 23.0, 0.0, 0.0, 0.0], "PBEsol": [21.4, 21.4, 23.1, 0.0, 0.0, 0.0]}, "relaxation_volume_Å3": {"r²SCAN": 40.7, "HSE06": 41.9, "PBEsol": 40.7}, "relaxation_volume_with_the_Fermi_level_at_the_conduction_band_Å3": {"r²SCAN": 73.0, "HSE06": 78.4, "PBEsol": 73.2}}, "saddle": {"charge": 3, "net_spin_μB": 0, "structure_in_r²SCAN": {"point_group_within_0.1_Å": "1", "in_words": "One La has 6 F at 2.25 to 2.40 Å, 2 F at 2.58 to 2.66 Å and 1 Ca at 3.22 Å, and lies 0.30 Å from a site of Ca, which in the perfect crystal has 8 neighbours at a mean 2.35 Å. One Ca lies between the sites, with 6 F at 2.14 to 2.33 Å, 2 F at 2.49 to 2.52 Å, 1 Ca at 2.88 Å and 2 Ca at 3.03 to 3.04 Å. One Ca lies between the sites, with 4 F at 2.08 to 2.21 Å and 1 F at 2.53 Å. A site of Ca, which in the perfect crystal has 8 neighbours at a mean 2.35 Å, is empty, with 4 F at 2.32 to 2.42 Å and 4 F at 2.62 to 2.69 Å from its middle. The host's other largest moves are F by 0.57 Å, Ca by 0.43 Å, F by 0.33 Å and Ca by 0.32 Å.", "nearest_atoms_Å": ["La 1.61 -0.03 -1.82", "Ca 1.22 -0.01 1.38", "Ca -1.51 0.03 -0.66", "F -2.88 1.58 -0.43", "F -2.84 -1.54 -0.38", "F 0.26 -1.46 2.62", "F 0.26 1.43 2.65", "F 0.13 -1.36 -0.17", "F 0.16 1.34 -0.06", "F 2.77 1.46 -3.06", "F 2.88 -1.43 -3.05", "F 2.77 -1.29 2.44", "F 2.77 1.30 2.45", "F -0.28 1.14 -2.56", "F 0.07 -1.45 -2.88", "F 2.70 -1.32 -0.14", "F -2.70 1.46 2.42", "F 2.73 1.30 -0.16", "F -2.70 -1.45 2.47", "Ca 1.39 0.02 4.25"]}, "Bader_charges_and_volumes_in_r²SCAN": "La +2.32 e and 17.5 Å³; Ca +1.61 e and 10.3 Å³; Ca +1.64 e and 11.9 Å³", "elastic_dipole_eV": {"r²SCAN": [33.1, 33.4, 28.2, -0.9, 0.6, -0.5], "HSE06": [32.8, 33.6, 28.8, -1.4, 0.6, -0.6], "PBEsol": [32.5, 32.7, 27.9, -1.1, 0.6, -0.6]}, "relaxation_volume_Å3": {"r²SCAN": 56.6, "HSE06": 61.0, "PBEsol": 57.6}, "relaxation_volume_with_the_Fermi_level_at_the_conduction_band_Å3": {"r²SCAN": 88.8, "HSE06": 97.5, "PBEsol": 90.0}}, "hop": {"largest_moves_between_its_ends": "Ca by (0.1, 0.0, -2.4) Å", "barrier_eV": {"r²SCAN": 3.21, "HSE06": 3.02, "PBEsol": 2.96}, "migration_dipole_eV": {"r²SCAN": [10.5, 10.7, 5.5, -0.9, 0.6, -0.5], "HSE06": [11.1, 11.9, 7.0, -1.4, 0.6, -0.6], "PBEsol": [10.6, 10.8, 6.0, -1.1, 0.6, -0.6]}, "migration_volume_Å3": {"r²SCAN": 15.9, "HSE06": 19.2, "PBEsol": 16.9}, "slopes_of_the_barrier": {"meV_per_%_of_biaxial_strain": {"(0 0 1)": {"r²SCAN": -181, "HSE06": -193, "PBEsol": -180}, "(0 1 0)": {"r²SCAN": -99, "HSE06": -119, "PBEsol": -105}, "(1 0 0)": {"r²SCAN": -103, "HSE06": -131, "PBEsol": -109}}, "meV_per_%_of_strain_under_uniaxial_stress": {"[1 1 0]": {"r²SCAN": -41, "HSE06": -41, "PBEsol": -38}, "[1 -1 0]": {"r²SCAN": -55, "HSE06": -59, "PBEsol": -55}, "[1 0 -1]": {"r²SCAN": -18, "HSE06": -23, "PBEsol": -19}, "[0 1 1]": {"r²SCAN": -14, "HSE06": -13, "PBEsol": -12}, "[1 0 1]": {"r²SCAN": -35, "HSE06": -39, "PBEsol": -35}, "[0 1 -1]": {"r²SCAN": -41, "HSE06": -55, "PBEsol": -44}}}, "classical_rates_with_an_assumed_prefactor_of_1e13_per_s": {"at_400_°C": {"log10_of_hops_per_s": {"r²SCAN": -11.1, "HSE06": -9.6, "PBEsol": -9.2}, "factor_at_1_GPa_of_pressure": {"r²SCAN": 0.18, "HSE06": 0.13, "PBEsol": 0.16}, "range_of_the_methods_in_decades": 1.9}}}, "agreement_of_the_methods": "Each of the defect's volumes and slopes has 3 methods. Of the 14 that aren't close to zero, they agree on every sign, and their range is a median 10% of the largest size.", "series_in_r²SCAN": {"hydrostatic_pressure": {"volume_change_%": [-1.5, 0.0, 1.5], "pressure_GPa": [1.39, 0.0, -1.29], "lowest_form": {"mean_distance_from_La_to_its_8_nearest_F_Å": [2.394, 2.4, 2.407]}, "saddle": {"mean_distance_from_La_to_its_6_nearest_F_Å": [2.326, 2.332, 2.338]}, "barrier_eV": [3.336, 3.213, 3.076]}, "biaxial_strain_on_(0 0 1)_unless_another_is_named": {"strain_%": [-2.0, -1.0, 0.0, 1.0, 2.0], "stress_GPa": [-4.1, -1.99, 0.0, 1.87, 3.64], "volume_change_per_unit_strain": 1.44, "lowest_form": {"plane": ["(0 0 1)", "(0 0 1)", null, "(0 1 0)", "(0 1 0)"], "mean_distance_from_La_to_its_8_nearest_F_Å": [2.389, 2.395, 2.4, 2.407, 2.415]}, "saddle": {"plane": ["(0 1 0)", "(0 1 0)", null, "(0 0 1)", "(0 0 1)"], "mean_distance_from_La_to_its_6_nearest_F_Å": [2.319, 2.325, 2.332, 2.338, 2.344]}, "barrier_eV": [3.395, 3.313, 3.213, 3.038, 2.852]}, "uniaxial_stress_along_[1 1 0]_unless_another_is_named": {"strain_%": [-1.0, 0.0, 1.0], "stress_GPa": [-1.04, 0.0, 1.02], "volume_change_per_unit_strain": 0.38, "lowest_form": {"direction": ["[1 1 0]", null, "[1 0 -1]"], "mean_distance_from_La_to_its_8_nearest_F_Å": [2.399, 2.4, 2.402]}, "saddle": {"direction": ["[0 1 1]", null, "[1 -1 0]"], "mean_distance_from_La_to_its_6_nearest_F_Å": [2.33, 2.332, 2.334]}, "barrier_eV": [3.227, 3.213, 3.156]}}, "run_times": ["r²SCAN relaxation and search for lower states of the perfect supercell, in the DFT code (120 atoms): 142 s on 8 vCPUs (AMD EPYC).", "r²SCAN relaxation and search for lower states, in the DFT code (121 atoms): 149 s on 8 vCPUs (AMD EPYC 9755).", "r²SCAN relaxations and searches for lower states under strain of the perfect supercell, in the DFT code, 7 runs (120 atoms): 178 to 493 s each on 8 vCPUs (AMD EPYC, Intel Xeon).", "r²SCAN relaxations and searches for lower states under strain, in the DFT code (121 atoms): 1,128 s on 8 vCPUs (AMD EPYC 9755).", "r²SCAN saddle search and search for lower states, in the DFT code (121 atoms): 670 s on 8 vCPUs (AMD EPYC 9755).", "r²SCAN saddle searches and searches for lower states under strain, in the DFT code (121 atoms): 1,800 s on 8 vCPUs (AMD EPYC 9755).", "HSE06 relaxation and search for lower states of the perfect supercell, in the DFT code (120 atoms): 22 s on one H200.", "HSE06 relaxation and search for lower states, in the DFT code (121 atoms): 35 s on one H100.", "HSE06 saddle search and search for lower states, in the DFT code (121 atoms): 50 s on one H100.", "PBEsol relaxation and search for lower states of the perfect supercell, in the DFT code (120 atoms): 75 s on 8 vCPUs (AMD EPYC).", "PBEsol relaxation and search for lower states, in the DFT code (121 atoms): 99 s on 8 vCPUs (AMD EPYC 9755).", "PBEsol saddle search and search for lower states, in the DFT code (121 atoms): 96 s on 8 vCPUs (AMD EPYC 9755)."]}